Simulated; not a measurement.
{"formula": "Ba2Pd6ZnAs", "space_group": "C2/m", "property": "electric field gradients and quadrupole couplings", "method": {"name": "r²SCAN", "program": "dft", "known_error": "In our tests on 74 crystals, 83 quadrupole couplings of various elements lay typically 10% from the measured ones, and within 25% four times in five, though small ones can be far off."}, "notes": ["The gradients are for atoms at rest. Vzz is the tensor's principal value of largest size. A coupling is the size of eQVzz/h, for the isotope's tabulated quadrupole moment Q (Stone, IAEA, INDC(NDS)-0833, 2021). A site's number counts its element's sites in the structure's order."], "caution": "Some of these results are doubtful; see the notes after them.", "values": {"sites": {"Ba": {"Vzz_1e21_V_per_m2": 2.14, "asymmetry": 0.67, "isotope": "137Ba", "quadrupole_coupling_size_MHz": 12.2, "highest_NQR_line_MHz": 6.56}, "Pd1": {"Vzz_1e21_V_per_m2": null}, "Pd2": {"Vzz_1e21_V_per_m2": null}, "Zn": {"Vzz_1e21_V_per_m2": -11.7, "asymmetry": 0.22, "isotope": "67Zn", "quadrupole_coupling_size_MHz": 34.4, "highest_NQR_line_MHz": 10.2}, "As": {"Vzz_1e21_V_per_m2": -5.88, "asymmetry": 0.07, "Vzz_axis": "at 40° to its shortest bond (to Pd)", "isotope": "75As", "quadrupole_coupling_size_MHz": 44.2, "highest_NQR_line_MHz": 22.1}}}, "structure": {"cell": {"a": 12.176, "b": 5.742, "c": 8.166, "beta": 130.06}, "sites": [["Ba", "4i", 0.2609, 0, 0.8085], ["Pd", "4i", 0.2472, 0, 0.3684], ["Pd", "8j", 0.0282, 0.238, 0.2925], ["Zn", "2a", 0, 0, 0], ["As", "2d", 0, 0.5, 0.5]], "relaxed_in": "r²SCAN", "starting_structure": "a calculated one from the Alexandria database"}, "ground_state": {"method": "r²SCAN", "program": "dft", "energy_above_hull_meV_per_atom": 74, "magnetic_order": "none"}, "notes_on_the_results": {"notes": ["In 10²¹ V/m², Vzz comes out as −10.1 (asymmetry 0.07) at Pd1 and −10.5 (asymmetry 0.37) at Pd2. That isn't given as a value, since it's what is left of large parts that cancel, on which our codes have disagreed.", "By Löwdin's projections, As's p orbital along the axis of Vzz holds 1.28 electrons, and the two across it 1.21 each on average. These counts move charge from anions to cations, so they compare only between sites with like neighbours, and to about 0.03 electron. In our tests an imbalance of under 0.2 electron followed the gradient poorly.", "At Ba and Zn, a coarser mesh of k-points may change the gradient by up to a quarter, or by 0.04 × 10²¹ V/m² where it is small."]}, "run_times": {"this_property": ["r²SCAN single point with electric field gradients, 2 runs (10 atoms): 27 s (2,025 k-points) and 59 s (900 k-points) on 16 vCPUs.", "r²SCAN single point (10 atoms, 486 k-points): 15 s on 16 vCPUs (AMD EPYC).", "Together these used 27 vCPU-minutes."]}}